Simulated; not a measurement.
{"formula": "CaNi3Si2", "space_group": "C2/m", "property": "electric field gradients and quadrupole couplings", "method": {"name": "r²SCAN", "program": "our DFT code", "known_error": "In our tests on 74 crystals, 83 quadrupole couplings of various elements lay typically 10% from the measured ones, and within 25% four times in five, though small ones can be far off."}, "notes": ["The gradients are for atoms at rest. Vzz is the tensor's principal value of largest size. A coupling is the size of eQVzz/h, for the isotope's tabulated quadrupole moment Q (Stone, IAEA, INDC(NDS)-0833, 2021). A site's number counts its element's sites in the structure's order."], "caution": "Some of these results are doubtful; see the notes after them.", "structure": {"cell": {"a": 14.157, "b": 3.808, "c": 7.104, "beta": 113.92}, "sites": [["Ca", "4i", 0.157, 0, 0.0741], ["Ni", "4i", 0.0304, 0, 0.3566], ["Ni", "4i", 0.3194, 0, 0.5664], ["Ni", "4i", 0.4086, 0, 0.3385], ["Si", "4i", 0.1769, 0, 0.6397], ["Si", "4i", 0.482, 0, 0.8204]], "relaxed_in": "r²SCAN", "starting_structure": "a calculated one from the Alexandria database"}, "values": {"sites": {"Ca": {"Vzz_1e21_V_per_m2": -1.28, "asymmetry": 0.55, "Vzz_axis": "towards a neighbouring Ni", "isotope": "43Ca", "quadrupole_coupling_size_MHz": 1.26, "highest_NQR_line_MHz": 0.261}, "Ni1": {"Vzz_1e21_V_per_m2": 2.77, "asymmetry": 0.73, "isotope": "61Ni", "quadrupole_coupling_size_MHz": 10.8, "highest_NQR_line_MHz": 5.88}, "Ni2": {"Vzz_1e21_V_per_m2": 1.48, "asymmetry": 0.77, "isotope": "61Ni", "quadrupole_coupling_size_MHz": 5.78, "highest_NQR_line_MHz": 3.16}, "Ni3": {"Vzz_1e21_V_per_m2": -1.27, "asymmetry": 0.62, "isotope": "61Ni", "quadrupole_coupling_size_MHz": 4.97, "highest_NQR_line_MHz": 2.64}, "Si1": {"Vzz_1e21_V_per_m2": 2.17, "asymmetry": 0.16}, "Si2": {"Vzz_1e21_V_per_m2": 1.13, "asymmetry": 0.06}}}, "ground_state": {"method": "r²SCAN", "program": "our DFT code", "energy_above_hull_meV_per_atom": 58, "magnetic_order": "none"}, "notes_on_the_results": {"notes": ["The gradient at Ni1, Ni2 and Ni3 is less sure than the known error says. In our repeats of gradients over 0.3 × 10²¹ V/m² that passed our other checks, our DFT code's and VASP's sizes differed by over a quarter at 17 of 48 sites of Ni and 12 of 44 of Ir, against 4% of all others.", "At Ni1, Ni2, Ni3, Si1 and Si2, a coarser mesh of k-points may change the gradient by up to a quarter, or by 0.04 × 10²¹ V/m² where it is small.", "The remaining notes are on the crystal's structure and ground state.", "The crystal lies 58 meV per atom above another structure of this formula, one from our own calculations in space group Imma."]}, "run_times": {"this_property": ["Our DFT code, r²SCAN single point with electric field gradients, 2 runs (12 atoms): 26 s (525 k-points) and 51 s (1,152 k-points) on 16 vCPUs (Intel Xeon)."]}}